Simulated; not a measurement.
{"formula": "RbMnH3", "space_group": "P6_3/mmc", "property": "effective masses", "method": {"name": "r²SCAN without spin–orbit coupling or phonons, as the bare bands' conductivity masses, averaged over each edge's carriers at 300 K", "program": "The DFT code and BoltzTraP2 26.3.1", "known_error": "We have no test on magnets or on bands as narrow as its holes', whose masses depend strongly on the functional, and whose real carriers often hop as small polarons."}, "notes": ["A carrier's mass is the harmonic mean over directions.", "The distance to the next band is the least at one k-point, among the states within 0.1 eV of the edge.", "The masses are averaged over magnetic domains.", "The moments are held in their order, which a real crystal may have lost at 300 K. Another order, even of nearly the same energy, can halve or double a heavy mass.", "The remaining notes are on the crystal's structure and ground state.", "r²SCAN can choose the wrong magnetic order, or give one to a crystal that really has none."], "caution": "Some of these results are doubtful; see the notes after them.", "values": {"electron_mass_mₑ": 1.1, "electron_masses_by_direction_mₑ": {"in the ab plane": 1.4, "along c": 0.72}, "electron_density_of_states_mass_mₑ": 1.1, "effective_density_of_conduction_states_at_300_K_per_cm3": 2.8e+19, "distance_to_the_next_conduction_band_of_its_spin_eV": 0.27, "hole_mass_mₑ": 5.1, "hole_masses_by_direction_mₑ": {"in the ab plane": 3.9, "along c": 16}, "hole_density_of_states_mass_mₑ": 12, "effective_density_of_valence_states_at_300_K_per_cm3": 1e+21, "distance_to_the_next_valence_band_of_its_spin_eV": 0.0}, "structure": {"cell": {"a": 6.076, "c": 5.124}, "sites": [["Rb", "2c", "1/3", "2/3", 0.25], ["Mn", "2a", 0, 0, 0], ["H", "6h", 0.8648, 0.7296, 0.25]], "relaxed_in": "r²SCAN", "starting_structure": "a calculated one, made by putting other elements into a structure from the Materials Project or the Crystallography Open Database and relaxing it with the learned potential PET-OMat"}, "ground_state": {"method": "r²SCAN", "program": "dft", "energy_above_hull_meV_per_atom": 21, "magnetic_order": "antiferromagnetic"}, "notes_on_the_results": {"notes": ["HSE06 puts a band edge in another valley, so the masses may differ from these.", "The gap of these bands, 1.15 eV, is well under HSE06's, 2.36, but HSE06 can overstate the gaps of such compounds, so either may be the nearer.", "The magnetic cell is twice as large as the crystal's primitive cell. That folds the bands, so the next band can be the same one, brought from another wavevector.", "The remaining notes are on the crystal's structure and ground state.", "Against the structure on which the magnetic orders were first compared, the lowest one's relaxation strains the crystal by up to 3.1% and shifts atoms by up to 0.07 Å.", "Without a U, the gap in r²SCAN of a compound with moments on an open d shell can be several times too narrow."]}, "run_times": {"this_property": ["r²SCAN single point with band energies, 6 runs (20 atoms, 120 k-points, spin-polarised): from 8 s (bands at 1 k-point) to 26 s (bands at 320 k-points) on 16 vCPUs (AMD EPYC), summing to 1.9 min.", "BoltzTraP2, band interpolation and Boltzmann transport (20 atoms, 12 bands, 495 irreducible k-points): 6 s on 4 vCPUs (Intel Xeon).", "Together these used 31 vCPU-minutes."]}}